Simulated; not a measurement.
{"formula": "NiCu7Zn4", "space_group": "P-1", "property": "orbital make-up of the electronic states", "method": {"name": "r²SCAN, with Löwdin's projections of the states", "program": "our DFT code", "known_error": "In our tests on 61 crystals, our DFT code and VASP agreed within 0.05 eV on a centre and 1 point on a share nine times in ten, but another choice of orbitals often changes a share by 10 to 60% of itself, and typically moves a centre by 0.1 eV, or by 0.3 for an early metal's d and 0.7 for a metal's p."}, "notes": ["Our DFT code projects the states on free atoms' orbitals, made orthogonal by Löwdin's method, and our own script averages over energy, so counts and shares are approximate.", "A shell's centre is the mean energy of the middle 80% of its filled states, over all its element's atoms, and its marks are the means around their 10% and 90% points. Its count includes its share of the bonds, so a formally empty shell has one too.", "In our tests against measurement (in arXiv:1505.05245 and arXiv:2007.11150), r²SCAN put the d states of Zn and Cd 1.6 to 3.2 eV too high.", "Energies are from the Fermi level, and states are counted down to −12 eV, or −17 for Zn 3d. A shell may have gaps between its marks, so its centre is a mean and needn't be a level. Weight in a distant band can pull a mark far out, and the centre too.", "Densities of states are of both spins, and are converged to about 5%, except beside narrow peaks and in dips. Those at the Fermi level are averaged over about 0.1 eV, so beside a steep edge they take in its tail."], "caution": "Some of these results are doubtful; see the notes after them.", "values": {"filled_shells": {"Ni 3d": {"electrons_per_atom": 9.0, "centre_eV": -1.48, "lower_mark_eV": -3.4, "upper_mark_eV": -0.6}, "Cu 3d": {"electrons_per_atom": 9.8, "centre_eV": -3.21, "lower_mark_eV": -4.5, "upper_mark_eV": -2.1}, "Zn 3d": {"electrons_per_atom": 10.0, "centre_eV": -7.77, "lower_mark_eV": -8.2, "upper_mark_eV": -7.1}}, "states_at_the_fermi_level_per_eV_per_atom": 0.32, "mean_states_per_eV_per_atom_in_ranges_from_the_fermi_level": {"−1.5 to 0 eV": 0.64, "−0.3 to 0 eV": 0.36, "0 to 0.3 eV": 0.3, "0 to 1.5 eV": 0.26}, "shares_at_the_fermi_level_percent": {"Ni 3d": 18, "Cu 3d": 17, "Zn 3d": 1, "the rest": 64}, "states_at_the_fermi_level_per_eV_per_atom_of_its_element": {"Ni 3d": 0.71, "Cu 3d": 0.096, "Zn 3d": 0.009}}, "structure": {"cell": {"a": 4.482, "b": 5.113, "c": 6.758, "alpha": 101.63, "beta": 108.2, "gamma": 89.84}, "sites": [["Ni", "1a", 0, 0, 0], ["Cu", "1c", 0, 0.5, 0], ["Cu", "2i", 0.1683, 0.4174, 0.6673], ["Cu", "2i", 0.3281, 0.8319, 0.331], ["Cu", "2i", 0.5014, 0.252, 0.9974], ["Zn", "2i", 0.1716, 0.9239, 0.6762], ["Zn", "2i", 0.3274, 0.3321, 0.326]], "relaxed_in": "r²SCAN", "starting_structure": "a calculated one from the Alexandria database"}, "ground_state": {"method": "r²SCAN", "program": "our DFT code", "energy_above_hull_meV_per_atom": 36, "magnetic_order": "none"}, "notes_on_the_results": {"notes": ["Within 1.5 eV of the Fermi level the density of states, per eV and atom and averaged over about 0.1 eV, is highest (0.94) at −1.10 eV. Within 1.5 eV of the Fermi level it is lowest (0.22) at the upper end of that range.", "The rest of the states lies in shells that aren't named, such as most elements' outer s, or in no orbital, as between the atoms. At the Fermi level it is so large that the named shells are a poor description. Most metals' empty p shells aren't projected on, so their neighbours' counts and shares take in part of that weight."]}, "run_times": {"this_property": ["Our DFT code, r²SCAN single point with density of states (12 atoms, 378 k-points, 2,288-point k-mesh for the density of states): 4.0 min on 16 vCPUs (Intel Xeon)."]}}